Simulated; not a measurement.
{"formula": "NaHoP2O7", "space_group": "P2_1/c", "property": "electric field gradients and quadrupole couplings", "method": {"name": "r²SCAN", "program": "our DFT code", "known_error": "In our tests on 74 crystals, 83 quadrupole couplings of various elements lay typically 10% from the measured ones, and within 25% four times in five, though small ones can be far off."}, "notes": ["The gradients are for atoms at rest. Vzz is the tensor's principal value of largest size. A coupling is the size of eQVzz/h, for the isotope's tabulated quadrupole moment Q (Stone, IAEA, INDC(NDS)-0833, 2021). A site's number counts its element's sites in the structure's order.", "Any hyperfine field from the 4f moments of Ho is left out.", "The remaining notes are on the crystal's structure and ground state.", "Ho is calculated as trivalent, with its 4f electrons held in the core, so their moment and levels are left out. Its PAW file is pslibrary's, regenerated with an added f projector that was set by agreement with VASP.", "The gap in r²SCAN is usually too narrow, but the 4f levels that are left out, above all Pr's and Tb's, can really lie inside a wide gap, and make the real one narrower still."], "caution": "Some of these results are doubtful; see the notes after them.", "structure": {"cell": {"a": 8.632, "b": 5.366, "c": 13.977, "beta": 110.16}, "sites": [["Na", "4e", 0.0546, 0.2215, 0.3345], ["Ho", "4e", 0.2475, 0.2342, 0.6472], ["P", "4e", 0.189, 0.7153, 0.4775], ["P", "4e", 0.3132, 0.7444, 0.3122], ["O", "4e", 0.0295, 0.6981, 0.8968], ["O", "4e", 0.1878, 0.0642, 0.9972], ["O", "4e", 0.215, 0.5067, 0.273], ["O", "4e", 0.2162, 0.5299, 0.7553], ["O", "4e", 0.2367, 0.6348, 0.0747], ["O", "4e", 0.3315, 0.7285, 0.9301], ["O", "4e", 0.487, 0.7324, 0.3116]], "relaxed_in": "r²SCAN", "starting_structure": "a calculated one from the Materials Project"}, "values": {"sites": {"Na": {"Vzz_1e21_V_per_m2": -0.69, "asymmetry": 0.32, "Vzz_axis": "at 32° to its shortest bond (to O)", "isotope": "23Na", "quadrupole_coupling_size_MHz": 1.74, "highest_NQR_line_MHz": 0.886}, "Ho": {"Vzz_1e21_V_per_m2": null}, "P1": {"Vzz_1e21_V_per_m2": 5.01, "asymmetry": 0.12}, "P2": {"Vzz_1e21_V_per_m2": 4.8, "asymmetry": 0.22}, "O1": {"Vzz_1e21_V_per_m2": 8.33, "asymmetry": 0.04, "isotope": "17O", "quadrupole_coupling_size_MHz": 5.15, "highest_NQR_line_MHz": 1.55}, "O2": {"Vzz_1e21_V_per_m2": 8.59, "asymmetry": 0.16, "isotope": "17O", "quadrupole_coupling_size_MHz": 5.32, "highest_NQR_line_MHz": 1.59}, "O3": {"Vzz_1e21_V_per_m2": 8.36, "asymmetry": 0.26, "isotope": "17O", "quadrupole_coupling_size_MHz": 5.18, "highest_NQR_line_MHz": 1.53}, "O4": {"Vzz_1e21_V_per_m2": 8.72, "asymmetry": 0.09, "isotope": "17O", "quadrupole_coupling_size_MHz": 5.4, "highest_NQR_line_MHz": 1.62}, "O5": {"Vzz_1e21_V_per_m2": 8.57, "asymmetry": 0.06, "isotope": "17O", "quadrupole_coupling_size_MHz": 5.3, "highest_NQR_line_MHz": 1.59}, "O6": {"Vzz_1e21_V_per_m2": 12.8, "asymmetry": 0.49, "isotope": "17O", "quadrupole_coupling_size_MHz": 7.94, "highest_NQR_line_MHz": 2.28}, "O7": {"Vzz_1e21_V_per_m2": 8.68, "asymmetry": 0.08, "isotope": "17O", "quadrupole_coupling_size_MHz": 5.37, "highest_NQR_line_MHz": 1.61}}}, "ground_state": {"method": "r²SCAN", "program": "our DFT code", "energy_above_hull_meV_per_atom": 19, "magnetic_order_without_4f_moments": "none"}, "notes_on_the_results": {"notes": ["In 10²¹ V/m², Vzz comes out as −9.29 (asymmetry 0.84) at Ho. That isn't given as a value, since the 4f electrons are frozen as a round shell, which leaves out their own gradient.", "Where the asymmetry is near 1, Vzz's sign and axis say little."]}, "run_times": {"this_property": ["Our DFT code, r²SCAN single point with electric field gradients (44 atoms, 60 k-points): 12 s on 16 vCPUs (AMD EPYC)."]}}